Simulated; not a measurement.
{"formula": "La2Ga3Ge4", "space_group": "Cmce", "property": "electric field gradients and quadrupole couplings", "method": {"name": "r²SCAN", "program": "dft", "known_error": "In our tests on 74 crystals, 83 quadrupole couplings of various elements lay typically 10% from the measured ones, and within 25% four times in five, though small ones can be far off."}, "notes": ["The gradients are for atoms at rest. Vzz is the tensor's principal value of largest size. A coupling is the size of eQVzz/h, for the isotope's tabulated quadrupole moment Q (Stone, IAEA, INDC(NDS)-0833, 2021). A site's number counts its element's sites in the structure's order."], "caution": "Some of these results are doubtful; see the notes after them.", "values": {"sites": {"La": {"Vzz_1e21_V_per_m2": 1.97, "asymmetry": 0.46, "isotope": "139La", "quadrupole_coupling_size_MHz": 9.82, "highest_NQR_line_MHz": 2.06}, "Ga1": {"Vzz_1e21_V_per_m2": 5.21, "asymmetry": 0.28, "Vzz_axis": "at 84° to its shortest bond (to Ge)", "isotope": "69Ga", "quadrupole_coupling_size_MHz": 21.6, "highest_NQR_line_MHz": 10.9}, "Ga2": {"Vzz_1e21_V_per_m2": 8.27, "asymmetry": 0.78, "Vzz_axis": "at 90° to its shortest bond (to Ge)", "isotope": "69Ga", "quadrupole_coupling_size_MHz": 34.2, "highest_NQR_line_MHz": 18.8}, "Ge1": {"Vzz_1e21_V_per_m2": 11.6, "asymmetry": 0.4, "isotope": "73Ge", "quadrupole_coupling_size_MHz": 55.1, "highest_NQR_line_MHz": 9.07}, "Ge2": {"Vzz_1e21_V_per_m2": 10.6, "asymmetry": 0.86, "isotope": "73Ge", "quadrupole_coupling_size_MHz": 50.4, "highest_NQR_line_MHz": 7.86}}}, "structure": {"cell": {"a": 6.184, "b": 15.128, "c": 8.17}, "sites": [["La", "8f", 0, 0.1167, 0.4213], ["Ga", "4a", 0, 0, 0], ["Ga", "8e", 0.25, 0.2853, 0.25], ["Ge", "8e", 0.25, 0.4517, 0.25], ["Ge", "8f", 0, 0.1883, 0.0593]], "relaxed_in": "r²SCAN", "starting_structure": "a calculated one from the Alexandria database"}, "ground_state": {"method": "r²SCAN", "program": "dft", "energy_above_hull_meV_per_atom": 86, "magnetic_order": "none"}, "notes_on_the_results": {"notes": ["By Löwdin's projections, Ga1's p orbital along the axis of Vzz holds 0.59 electrons, and the two across it 0.66 each on average; Ga2's p orbital along the axis of Vzz holds 0.57 electrons, and the two across it 0.70 each on average. These counts move charge from anions to cations, so they compare only between sites with like neighbours, and to about 0.03 electron. In our tests an imbalance of under 0.2 electron followed the gradient poorly.", "At La, Ge1 and Ge2, a coarser mesh of k-points may change the gradient by up to a quarter, or by 0.04 × 10²¹ V/m² where it is small.", "Where the asymmetry is near 1, Vzz's sign and axis say little."]}, "run_times": {"this_property": ["r²SCAN single point with electric field gradients, 2 runs (18 atoms): 21 s (240 k-points) and 67 s (600 k-points) on 16 vCPUs (Intel Xeon).", "r²SCAN single point (18 atoms, 240 k-points): 38 s on 16 vCPUs (Intel Xeon).", "Together these used 34 vCPU-minutes."]}}